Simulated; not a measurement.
{"material": "amorphous HfAl₂O₅", "defect": "Ca in place of Al", "method": "These results are calculated by density functional theory, in the hybrid HSE06 unless a key names another functional. The film is modelled by 6 periodic cells, with no surface, which were chosen from 8 for a low energy and a wide gap. First the learned potential PET-MAD-S 1.6 quenched them from the melt at about 70 K/ps, with springs to keep hot anions from pairing. r²SCAN then aged each by keeping whichever of over 100 local disturbances lowered it, and r²SCAN+rVV10 relaxed it to zero stress. Plain r²SCAN then relaxed its atoms once more. Each site is a random Al atom of a cell. The film only relaxes about the defect, and isn't melted or annealed with it, so an impurity that was there during growth may be bonded otherwise. Our plane-wave PAW DFT code relaxed each charge at fixed volume and spin, first in r²SCAN (500 eV) from distorted starts and from the neighbouring charges' structures, and then in HSE06 (450 eV) from the best of those, at the k-point (¼, ¼, ¼), with Γ too for the band edges. Spin–orbit coupling and zero-point motion are left out. Charged cells have Kumagai and Oba's correction, and vertical levels that of Gake et al., both in our own code, with the film's dielectric constants from perturbation theory in r²SCAN, at Γ in one to three of its cells.", "known_error": "In our tests, mostly on vacancies, H and main-group guests in oxides and nitrides, a site's thermodynamic level in HSE06 moved by 0.05 eV in VASP at the same structures (root mean square), by 0.2 in a cell four times as large, and by 0.2 with 60% more starts, which moved a mean of six sites by 0.1. Most hardly moved, and a few by 1 eV or more. Those starts moved HSE06's vertical levels by 0.4 eV, and formation energies in both HSE06 and r²SCAN by 0.2, apart from two sites in Si₃N₄. Where we compared them, HSE06's gaps of such cells lay from about 1.5 eV under measured ones (SiO₂ and AlN) to about 1 over (Nb₂O₅), so whether a level near an edge is in a real film's gap isn't settled.", "check_against_measurements": "In HSE06, eleven vertical levels in amorphous oxides were 0.9 eV from measured absorption, photoemission and detrapping energies (root mean square), which misses our bar of 0.6, though an absorption also has the attraction that these leave out. The error in a change was 1.2 eV, against 2.1 for predicting none. HSE06's thermodynamic levels in two silicate glasses failed against redox potentials in melts: under 80% of pairs were in order, and changes were worse than predicting none. A melt compensates each charge and these cells don't, and the errors follow the defect's charge, by about 1 eV for each unit.", "definitions": "A level is the Fermi level at which two relaxed charges are equal in energy, whatever barrier lies between them. A vertical level keeps the atoms of its first charge, and has no attraction between electron and hole. Each method's edges are its own highest filled and lowest empty levels of the same cell with nothing added. They can be tail states, and they and the film's own traps can lie on the miscoordinated atoms that a fast quench leaves. U is the level at which a charge gains an electron less that at which it loses one. It is given only at sites where every carrier is on or beside the defect, and the spin on the Ca changes in both steps with no bond between anions made or broken, so its mean needn't be the difference of the mean levels. A carrier counts as spread if under about half of it lies in a sphere of 15 atoms' volume. So small a cell can't hold a shallow, hydrogen-like state. A state with no unpaired electron is spin-restricted. Each method has its own state of each charge, which is the lowest that it found, except that one with a spread carrier has to be 0.7 eV lower to count, and one with a carrier trapped elsewhere 0.5 eV. Charges that weren't tried can be lower, as the film itself can trap further carriers. A bond is any contact within 0.45 Å of the covalent radii's sum that no third atom bridges at over 80°. Formation energies have the Fermi level at the method's own valence edge, and exchange atoms with fcc Ca and fcc Al. They leave out what the glass itself gained, where undoing the defect shows a gain. If the Ca held all the change, its formal valence would be the charge plus 3. An atom's spin or share is that in its Voronoi cell.", "charges_tried": ["0", "−1"], "site": "5 of 6", "place_angstrom": [4.76, 6.37, 10.6], "bonds_of_the_Al_that_was_there_in_r2scan": "O at 1.75, O at 1.77, O at 1.78, O at 1.79 Å", "the_host_cells_atoms_by_number_of_bonds_in_r2scan": {"Al": {"4": 15, "5": 12, "6": 1}, "Hf": {"5": 1, "6": 10, "7": 3}, "O": {"2": 6, "3": 56, "4": 8}}, "structure_before_relaxing_made_from_the_r2scan_host": {"lattice_angstrom": [[10.618, 0.159, -0.004], [0.159, 11.308, 0.23], [-0.005, 0.229, 10.898]], "positions_angstrom": {"Al1": [0.99, 9.96, 5.15], "Al2": [2.52, 11.26, 3.13], "Al3": [4.6, 9.72, 4.42], "Al4": [9.24, 10.96, 9.61], "Al5": [4.25, 2.27, 3.97], "Al6": [3.45, 5.4, 7.94], "Al7": [0.37, 10.29, 1.71], "Al8": [7.95, 9.86, 1.03], "Al9": [1.33, 5.86, 6.26], "Al10": [2.02, 4.98, 10.68], "Al11": [8.77, 0.58, 6.3], "Al12": [8.96, 1.45, 0.62], "Al13": [5.3, 5.09, 2.77], "Al14": [1.32, 0.73, 10.4], "Al15": [6.18, 1.04, 2.01], "Al16": [0.28, 8.64, 10.12], "Al17": [4.34, 3.21, 1.13], "Al18": [1.11, 1.17, 5.49], "Al19": [1.08, 3.37, 8.15], "Al20": [9.32, 8.65, 3.55], "Al21": [3.36, 9.65, 9.55], "Al22": [10.14, 5.83, 8.77], "Al23": [3.46, 7.29, 4.1], "Al24": [6.49, 0.38, 4.96], "Al25": [2.28, 7.64, 0.85], "Al26": [2.99, 8.5, 6.92], "Al27": [2.62, 1.19, 8.22], "Hf28": [7.99, 7.47, 10.2], "Hf29": [9.93, 8.75, 7.07], "Hf30": [6.82, 5.94, 7.63], "Hf31": [9.13, 1.92, 3.62], "Hf32": [6.51, 9.34, 7.4], "Hf33": [1.32, 2.82, 2.35], "Hf34": [6.52, 7.05, 4.59], "Hf35": [5.72, 0.67, 9.84], "Hf36": [5.57, 2.73, 7.17], "Hf37": [8.48, 2.88, 8.6], "Hf38": [5.12, 9.12, 1.51], "Hf39": [1.18, 5.87, 3.1], "Hf40": [9.1, 4.32, 5.71], "Hf41": [8.8, 5.41, 2.33], "O42": [9.84, 7.03, 2.91], "O43": [-0.4, 8.75, 5.03], "O44": [10.76, 5.18, 5.09], "O45": [4.16, 9.29, 8.01], "O46": [4.97, 4.94, 0.99], "O47": [6.89, 5.74, 3.03], "O48": [3.45, 5.52, 9.72], "O49": [10.42, 11.64, 10.9], "O50": [6.49, 10.65, 1.79], "O51": [8.18, 5.79, 0.59], "O52": [8.33, 10.14, 6.82], "O53": [2.52, 7.51, 2.63], "O54": [5.89, 7.5, 6.52], "O55": [1.64, 2.17, 9.41], "O56": [6.76, 1.24, 6.45], "O57": [10.59, 6.75, 7.27], "O58": [5.05, 4.78, 7.62], "O59": [10.23, 1.65, 1.87], "O60": [4.64, 5.96, 4.13], "O61": [2.31, 4.28, 3.22], "O62": [3.49, 8.68, 5.24], "O63": [6.07, 6.77, 9.51], "O64": [2.81, 6.82, 7.22], "O65": [4.97, 3.37, 2.82], "O66": [10.62, 11.42, 5.97], "O67": [7.7, 8.43, 4.06], "O68": [5.77, 10.23, 5.6], "O69": [8.99, 0.97, 8.14], "O70": [7.84, 5.96, 5.76], "O71": [7.95, 7.96, 8.06], "O72": [8.13, 0.37, 4.42], "O73": [9.1, 2.97, 10.39], "O74": [4.14, 7.57, 0.55], "O75": [10.39, 9.83, 8.73], "O76": [0.83, 8.78, 0.91], "O77": [2.26, -0.05, 4.84], "O78": [2.14, 8.4, 9.92], "O79": [8.38, 5.52, 8.87], "O80": [8.55, 3.84, 3.77], "O81": [9.14, 2.3, 5.74], "O82": [1.06, 10.2, 3.36], "O83": [5.16, 8.28, 3.45], "O84": [6.88, 8.38, 0.8], "O85": [0.81, 4.68, 9.48], "O86": [9.29, 9.92, 2.24], "O87": [1.63, 1.9, 6.98], "O88": [1.64, 6.0, 0.91], "O89": [4.33, 1.43, 8.38], "O90": [7.76, 1.75, 1.97], "O91": [5.18, 1.71, 0.68], "O92": [10.57, 4.48, 2.12], "O93": [4.48, 10.43, 10.74], "O94": [1.75, 0.12, 1.15], "O95": [4.0, 10.35, 2.89], "O96": [7.82, 0.41, 10.65], "O97": [10.08, 7.26, 9.83], "O98": [0.55, 2.11, 4.11], "O99": [2.31, 11.07, 9.36], "O100": [10.04, 3.94, 7.63], "O101": [2.12, 4.47, 7.22], "O102": [8.93, 9.39, 10.57], "O103": [7.35, 3.9, 7.08], "O104": [2.63, 3.32, 0.68], "O105": [5.53, 1.03, 3.66], "O106": [4.38, 2.61, 5.63], "O107": [2.01, 6.57, 4.81], "O108": [2.95, 1.66, 2.95], "O109": [6.58, 10.49, 9.0], "O110": [6.56, 2.34, 9.05], "O111": [1.36, 9.09, 6.71], "Ca112": [4.76, 6.37, 10.6]}}, "gap_in_hse06_ev": 5.74, "gap_in_r2scan_ev": 4.64, "levels": [{"charges": "0/−1", "above_valence_edge_in_hse06_ev": 1.07, "below_conduction_edge_in_hse06_ev": 4.68, "above_valence_edge_in_r2scan_ev": 0.37, "notes_on_hse06": ["Here a carrier lies mainly on the film's atoms beyond the defect's first neighbours at charge 0, in a trap that the film has anyway or that the defect made."]}], "states_in_hse06": [{"charge": "0", "unpaired_electrons": 1, "carriers": "some trapped elsewhere in the film", "lowest_of_the_charges_tried_at_fermi_levels": "below 1.07 eV", "formation_energy_in_r2scan_ev": 2.81, "bonds_of_the_added_Ca": "O at 2.15, O at 2.22, O at 2.25, O at 2.33, O at 2.75 Å", "atoms_with_most_spin": [{"atom": "O76", "spin": 0.5, "from_the_added_atom_angstrom": 5.2, "bonds": "Al at 1.87, Al at 1.87, Al at 2.01 Å"}, {"atom": "O78", "spin": 0.47, "from_the_added_atom_angstrom": 4.0, "bonds": "Al at 1.84, Al at 1.90, Al at 1.95 Å"}], "unpaired_electrons_tried_in_either_method": [1], "starts": {"HSE06": 3, "r²SCAN": 9}, "largest_force_ev_per_angstrom": 0.019, "relaxed_positions_of_atoms_that_moved_over_0.15_angstrom": {"Al1": [0.85, 9.83, 5.08], "Al2": [2.57, 11.38, 3.02], "Al3": [4.62, 9.88, 4.45], "Al5": [4.09, 1.8, 4.22], "Al7": [0.28, 10.59, 1.75], "Al12": [8.72, 1.51, 0.71], "Al13": [5.23, 4.69, 3.08], "Al15": [6.05, 1.11, 2.24], "Al16": [0.07, 8.74, 10.16], "Al17": [4.07, 2.9, 1.47], "Al20": [9.28, 8.53, 3.44], "Al21": [3.46, 9.58, 9.76], "Al24": [6.59, 0.11, 5.16], "Hf32": [6.44, 9.17, 7.6], "Hf33": [1.22, 2.82, 2.2], "Hf37": [8.51, 3.02, 8.69], "Hf41": [8.67, 5.32, 2.24], "O42": [9.79, 6.9, 2.81], "O45": [4.13, 9.18, 8.15], "O46": [4.63, 4.59, 1.45], "O47": [6.81, 5.51, 3.1], "O49": [10.5, 11.5, 10.77], "O51": [7.8, 5.83, 0.57], "O59": [10.05, 1.23, 1.87], "O63": [6.22, 7.23, 9.14], "O65": [5.17, 2.89, 3.15], "O66": [10.75, 11.42, 5.88], "O67": [7.65, 8.33, 3.82], "O68": [5.75, 10.05, 5.84], "O71": [8.16, 7.96, 7.94], "O73": [9.07, 3.01, 10.54], "O74": [3.93, 8.01, 0.39], "O77": [2.72, 0.46, 4.67], "O78": [1.89, 8.55, 10.03], "O82": [1.14, 10.34, 3.4], "O90": [7.64, 1.86, 2.09], "O92": [10.45, 4.39, 1.99], "O93": [4.57, 10.6, 10.78], "O98": [0.59, 1.99, 3.95], "O104": [2.48, 3.21, 0.62], "O105": [5.39, 0.52, 3.87], "O108": [3.09, 1.76, 2.65], "Ca112": [5.12, 6.28, 10.85]}}, {"charge": "−1", "unpaired_electrons": 0, "lowest_of_the_charges_tried_at_fermi_levels": "above 1.07 eV", "formation_energy_in_r2scan_ev": 3.18, "correction_included_in_hse06_ev": 0.07, "bonds_of_the_added_Ca": "O at 2.14, O at 2.22, O at 2.24, O at 2.29, O at 2.81 Å", "unpaired_electrons_tried_in_either_method": [0], "starts": {"HSE06": 2, "r²SCAN": 8}, "largest_force_ev_per_angstrom": 0.029, "relaxed_positions_of_atoms_that_moved_over_0.15_angstrom": {"Al1": [0.85, 9.83, 5.11], "Al2": [2.57, 11.37, 3.02], "Al5": [4.08, 1.82, 4.2], "Al13": [5.18, 4.73, 3.07], "Al15": [6.1, 1.08, 2.2], "Al17": [4.06, 2.91, 1.49], "Al18": [1.24, 1.22, 5.43], "Al21": [3.41, 9.52, 9.72], "Al24": [6.58, 0.17, 5.14], "Hf32": [6.45, 9.19, 7.59], "Hf33": [1.19, 2.88, 2.26], "Hf41": [8.66, 5.37, 2.27], "O46": [4.62, 4.61, 1.43], "O47": [6.79, 5.53, 3.11], "O48": [3.44, 5.37, 9.67], "O51": [7.83, 5.85, 0.58], "O63": [6.24, 7.23, 9.14], "O65": [5.11, 2.96, 3.16], "O66": [10.77, 11.44, 5.9], "O67": [7.62, 8.36, 3.88], "O68": [5.78, 10.08, 5.8], "O71": [8.16, 7.96, 7.94], "O74": [3.96, 7.98, 0.4], "O77": [2.72, 0.48, 4.67], "O78": [2.0, 8.41, 9.87], "O82": [1.14, 10.33, 3.44], "O93": [4.54, 10.58, 10.75], "O104": [2.45, 3.22, 0.65], "O105": [5.42, 0.58, 3.84], "O108": [3.04, 1.77, 2.64], "Ca112": [5.11, 6.28, 10.82]}}]}